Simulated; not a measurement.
{"formula": "Sc6C2O", "space_group": "C2/m", "property": "optical response and colour of a metal", "method": {"name": "r²SCAN", "program": "dft", "known_error": "In our tests on 21 metals, its reflectance near 633 nm missed the measured one by 4 percentage points in the median, but by 19 to 28 in copper, TiN and AuAl₂, and in an earlier test by 38 in VN."}, "notes": ["The spectrum is that of independent particles, without local fields or spin–orbit coupling. The free electrons' damping isn't calculated, but taken as 0.1 eV. The transitions between bands are smeared by 0.1 eV, and their lifetimes, which would smooth peaks and dips, are left out.", "A reflectance is a flat surface's at normal incidence, and the colour is that of its mirror reflection in daylight. They and ε are means over polarisations. The film is free-standing and has that mean ε, and the sunlight is AM1.5G. The sphere is far smaller than the wavelength, and a value for a range is a mean over photon energy.", "The lowest plasmon is taken as the first energy at which ε₁ rises through zero with an ε₂ under 2, or under 5 if that zero is sharp. The strongest peak of energy loss can lie far higher. Over 8 eV ε₁ often grazes zero, so the plasmon can be many eV wide, and another zero could have counted. Its energy hasn't been tested against measurement."], "structure": {"cell": {"a": 14.289, "b": 3.294, "c": 6.611, "beta": 103.9}, "sites": [["Sc", "4i", 0.1622, 0, 0.0948], ["Sc", "4i", 0.1698, 0, 0.5695], ["Sc", "4i", 0.4956, 0, 0.7598], ["C", "4i", 0.3366, 0, 0.6734], ["O", "2a", 0, 0, 0]], "relaxed_in": "r²SCAN", "starting_structure": "a calculated one from the Alexandria database"}, "values": {"unscreened_plasma_energy_of_free_electrons_eV": 2.66, "least_unscreened_plasma_energy_over_polarisations_eV": 1.34, "polarisation_of_plasmon_and_onset": "in the direction in which the crystal conducts best", "lowest_plasmon_eV": 12.47, "interband_onset_eV": null, "reflectance_percent": {"450 nm": 30, "550 nm": 32, "633 nm": 43, "650 nm": 45}, "permittivity_at_633_nm": {"ε1": -0.5, "ε2": 10}, "interband_ε2": {"0.5 eV": 26, "0.75 eV": 16, "1 eV": 16, "1.25 eV": 19, "1.5 eV": 15, "2 eV": 9.2, "3 eV": 7.0, "5 eV": 6.7}, "plasmonic_quality_−ε1/ε2_at_633_nm": 0.05, "colour_CIELAB": {"L*": 65, "a*": 9, "b*": 5, "C*": 10}, "sunlight_absorbed_by_an_opaque_piece_percent": 55, "daylight_through_a_10_nm_film_percent": 49, "width_of_hyperbolic_range_eV": 0.0, "absorption_of_a_small_sphere_in_water_um2_per_um3": {"400 to 700 nm": 22, "700 to 1350 nm": 8.4}, "mean_interband_ε2_from_800_to_2500_nm": 18}, "ground_state": {"method": "r²SCAN", "program": "dft", "energy_above_hull_meV_per_atom": 29, "magnetic_order": "none"}, "notes_on_the_results": {"notes": ["The free electrons' plasma energy is 2.66 eV (3.4 along b, 2.8 at 49° from c and 1.3 at 35° from a). The plasmon is given for light polarised in the direction in which the crystal conducts best. That polarisation's ε₁ first rises through zero at 1.01 eV, but with an ε₂ of 18 that is too damped to count as a plasmon. The lowest zero that is sharp, or has little loss, is the plasmon at 12.47 eV.", "Up to 8 eV, the mean ε₂ of the transitions between bands has a local peak of 7.8 at 4.2 eV. For light polarised in the direction in which the crystal conducts best, the ε₂ of the transitions between bands is already over 1 at 0.3 eV, the lowest energy that is looked at, so no onset is given. A clear window, in which it stays under 1 just above the plasmon, is looked for only where the plasmon lies under 5 eV.", "At 633 nm, by axis, ε is −1.8 + 6.7i at 40° from c, −1.0 + 7.1i along b and 1.3 + 16i at 26° from a. Depending on the polarisation, the reflectance runs from 40 to 50%, a contrast of 11 points by the unrounded values.", "Between 0.5 and 5 eV, a small sphere of it in water absorbs with its most prominent peak at 2.04 eV, where its cross-section for each volume is 24 μm² per μm³ and ε is −0.24 + 5.3i for the polarisation that absorbs most. By 5 eV that cross-section has risen further, to 52. The sphere's plasmon needs ε₁ near −3.5 and a small ε₂.", "From 5.48 eV to 6.98 eV, ε₁ is negative for one polarisation and positive for another, and that is the widest of several such stretches. But to count as hyperbolic it has to be larger in size than ε₂ in both, and no such range is 0.05 eV wide. Within that stretch it comes nearest at 5.84 eV, where ε is −0.98 + 5.4i nearly perpendicular to the bc plane and 0.90 + 5.4i along b."]}, "run_times": {"this_property": ["r²SCAN single point with independent-particle optics (9 atoms, 450 k-points, 117 bands, k·p interpolation between the k-points): 43 s on 16 vCPUs (AMD EPYC)."]}}